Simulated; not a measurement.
{"formula": "Ni2SnTe3", "space_group": "P-3m1", "property": "Mössbauer parameters", "of": {"nucleus": "119Sn"}, "method": {"name": "r²SCAN+rVV10", "program": "dft", "known_error": "In our tests its isomer shifts missed 27 measured ones by 0.12 mm/s on average, and its splittings were typically a quarter off, and too large for tin(II)."}, "notes": ["The parameters are for atoms at rest. Velocities are for the γ ray of 23.87 keV. The splitting has the sign of eQVzz, for the excited level's tabulated quadrupole moment Q of −132 mb (Stone, IAEA, INDC(NDS)-0833, 2021).", "The isomer shift is against CaSnO₃ or SnO₂, from the density at the nucleus by a straight line that is fitted to the measured shifts of 27 sites. How well it ranks similar crystals hasn't been tested.", "Spin–orbit coupling is left out, which can move the gradients at and beside Sn and Te. In our tests it moved some heavy elements' by next to nothing, and Bi's in Bi₂Se₃ by over half."], "structure": {"cell": {"a": 7.64, "c": 5.301}, "sites": [["Ni", "1a", 0, 0, 0], ["Ni", "3e", 0.5, 0, 0], ["Sn", "2d", "1/3", "2/3", 0.2758], ["Te", "6i", 0.1714, 0.8286, 0.7588]], "relaxed_in": "r²SCAN+rVV10", "starting_structure": "a calculated one from the Alexandria database"}, "values": {"sites": {"Sn": {"isomer_shift_mm_per_s": 2.78, "quadrupole_splitting_mm_per_s": -0.35, "Vzz_1e21_V_per_m2": 4.23, "asymmetry": 0, "Vzz_axis": "along c"}}}, "ground_state": {"method": "r²SCAN+rVV10", "program": "dft", "energy_above_hull_meV_per_atom": 45, "magnetic_order": "none"}, "notes_on_the_results": {"notes": ["At Sn, a coarser mesh of k-points changes the quadrupole splitting by 0.03 mm/s.", "By Löwdin's projections, Sn's valence shell holds 1.80 s and 2.39 p electrons, of which the p orbital along the axis of Vzz holds 0.77 electrons, and the two across it 0.81 each on average. These counts move charge from anions to cations, so they compare only between sites with like neighbours, and to about 0.03 electron. In our tests an imbalance of under 0.2 electron followed the gradient poorly. In a few test crystals an s electron was worth about +3.6 mm/s of shift, and a p electron −0.4."]}, "run_times": {"this_property": ["r²SCAN+rVV10 single point with electric field gradients, 2 runs (12 atoms): 17 s (480 k-points) and 19 s (900 k-points) on 16 vCPUs (AMD EPYC).", "r²SCAN+rVV10 single point (12 atoms, 480 k-points): 21 s on 16 vCPUs (AMD EPYC).", "Together these used 15 vCPU-minutes."]}}